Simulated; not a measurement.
{"series": "Core levels of the products of the adsorption of SF6 on Ru(0001)", "what_changes": "how the surface is ended", "about": "These values are gathered from the members' own records, and the series may have further members that aren't given here. A pair of members is compared in the methods that have both. The methods disagree on it if two put it in opposite orders, each by more than any stated margin, and it's otherwise too close to tell if one is within that margin. Signs are counted likewise. A percentage is null where the mean size is within the margin. Agreement between methods doesn't show that they're right.", "quantities": [{"quantity": "S 2p3/2 binding energy from the Fermi level, in eV", "methods_and_checks": ["Plane-wave PAW DFT in VASP 6.6.1, as the difference of total energies with and without a core hole, corrected on a surface for the hole's periodic images. Each functional takes the same structure, which r²SCAN+rVV10 in our DFT code relaxed, mostly from a learned potential's proposal. Each element's binding energies are tied to one measured line, so the functionals' agreement on their size shows little, and it's their changes between members that test them. The runs have a frozen core, and on our test molecules r²SCAN's 2p shifts of Al, Si, P and S were on average 6 to 7% larger than all-electron PySCF's, by up to 0.6 eV, and some metals' were off by as large a share or more. A small shift whose initial- and final-state parts nearly cancel can be off by a larger one. A member with unlike atoms of an element gives the sort that its note names. Unless the quantity names an element, that atom can be of another element from one member to the next, as the one that binds comes first. Outside metals each face has its own zero, its vacuum level, so a change of binding energy between faces includes that of their potentials, and spectra wouldn't show it as it stands. Members can differ in their site and coverage, and their own records have the known errors."], "members": [{"member": "bare Ru(0001)", "note": "2p3/2 of S in F3S, bonded to 3 F, and to Ru of the surface; its sort is unchecked against measurements", "r²SCAN": 167.18, "RPBE": 167.0, "PBEsol": 166.99}, {"member": "Ru(0001), with a quarter layer of O in hcp hollows (2×2)", "note": "2p3/2 of S in F3S (which has no bond to the surface), bonded to 3 F; its own record has a doubt; its sort is unchecked against measurements", "r²SCAN": 168.49, "RPBE": 168.2, "PBEsol": 168.15}], "agreement": {"margin": 0.1, "all methods": {"on_each_member's_sign": {"agree": 2, "disagree": 0}, "on_each_pair's_order": {"agree": 1, "disagree": 0}}, "RPBE against r²SCAN": {"on_each_member's_sign": {"agree": 2, "disagree": 0}, "on_each_pair's_order": {"agree": 1, "disagree": 0}, "mean_difference": -0.235, "mean_absolute_difference_as_percent_of_the_mean_size": 0.1, "mean_absolute_difference_in_changes_between_members_as_percent_of_their_mean_size": 8.4}, "PBEsol against r²SCAN": {"on_each_member's_sign": {"agree": 2, "disagree": 0}, "on_each_pair's_order": {"agree": 1, "disagree": 0}, "mean_difference": -0.265, "mean_absolute_difference_as_percent_of_the_mean_size": 0.2, "mean_absolute_difference_in_changes_between_members_as_percent_of_their_mean_size": 11.5}}}, {"quantity": "shift from free SF6's S bonded to 6 F, in eV", "methods_and_checks": ["Plane-wave PAW DFT in VASP 6.6.1, as the difference of total energies with and without a core hole, corrected on a surface for the hole's periodic images. Each functional takes the same structure, which r²SCAN+rVV10 in our DFT code relaxed, mostly from a learned potential's proposal. Each element's binding energies are tied to one measured line, so the functionals' agreement on their size shows little, and it's their changes between members that test them. The runs have a frozen core, and on our test molecules r²SCAN's 2p shifts of Al, Si, P and S were on average 6 to 7% larger than all-electron PySCF's, by up to 0.6 eV, and some metals' were off by as large a share or more. A small shift whose initial- and final-state parts nearly cancel can be off by a larger one. A member with unlike atoms of an element gives the sort that its note names. Unless the quantity names an element, that atom can be of another element from one member to the next, as the one that binds comes first. Outside metals each face has its own zero, its vacuum level, so a change of binding energy between faces includes that of their potentials, and spectra wouldn't show it as it stands. Members can differ in their site and coverage, and their own records have the known errors."], "members": [{"member": "bare Ru(0001)", "note": "2p3/2 of S in F3S, bonded to 3 F, and to Ru of the surface; counted from free SF6's S bonded to 6 F; its sort is unchecked against measurements", "r²SCAN": -7.86, "RPBE": -7.7, "PBEsol": -7.4}, {"member": "Ru(0001), with a quarter layer of O in hcp hollows (2×2)", "note": "2p3/2 of S in F3S (which has no bond to the surface), bonded to 3 F; counted from free SF6's S bonded to 6 F; its own record has a doubt; its sort is unchecked against measurements", "r²SCAN": -6.39, "RPBE": -6.34, "PBEsol": -6.12}], "agreement": {"margin": 0.1, "all methods": {"on_each_member's_sign": {"agree": 2, "disagree": 0}, "on_each_pair's_order": {"agree": 1, "disagree": 0}}, "RPBE against r²SCAN": {"on_each_member's_sign": {"agree": 2, "disagree": 0}, "on_each_pair's_order": {"agree": 1, "disagree": 0}, "mean_difference": 0.105, "mean_absolute_difference_as_percent_of_the_mean_size": 1.5, "mean_absolute_difference_in_changes_between_members_as_percent_of_their_mean_size": 7.5}, "PBEsol against r²SCAN": {"on_each_member's_sign": {"agree": 2, "disagree": 0}, "on_each_pair's_order": {"agree": 1, "disagree": 0}, "mean_difference": 0.365, "mean_absolute_difference_as_percent_of_the_mean_size": 5.1, "mean_absolute_difference_in_changes_between_members_as_percent_of_their_mean_size": 12.9}}}, {"quantity": "F 1s binding energy from the Fermi level, in eV", "methods_and_checks": ["Plane-wave PAW DFT in VASP 6.6.1, as the difference of total energies with and without a core hole, corrected on a surface for the hole's periodic images. Each functional takes the same structure, which r²SCAN+rVV10 in our DFT code relaxed, mostly from a learned potential's proposal. Each element's binding energies are tied to one measured line, so the functionals' agreement on their size shows little, and it's their changes between members that test them. The runs have a frozen core, and on our test molecules r²SCAN's 2p shifts of Al, Si, P and S were on average 6 to 7% larger than all-electron PySCF's, by up to 0.6 eV, and some metals' were off by as large a share or more. A small shift whose initial- and final-state parts nearly cancel can be off by a larger one. A member with unlike atoms of an element gives the sort that its note names. Unless the quantity names an element, that atom can be of another element from one member to the next, as the one that binds comes first. Outside metals each face has its own zero, its vacuum level, so a change of binding energy between faces includes that of their potentials, and spectra wouldn't show it as it stands. Members can differ in their site and coverage, and their own records have the known errors."], "members": [{"member": "bare Ru(0001)", "note": "1s of F, bonded to 3 Ru of the surface; its sort is unchecked against measurements", "r²SCAN": 683.14, "RPBE": 683.15, "PBEsol": 683.28}, {"member": "Ru(0001), with a quarter layer of O in hcp hollows (2×2)", "note": "1s of F, bonded to 2 Ru of the surface; its sort is unchecked against measurements", "r²SCAN": 682.92, "RPBE": 682.93, "PBEsol": 683.06}], "agreement": {"margin": 0.1, "all methods": {"on_each_member's_sign": {"agree": 2, "disagree": 0}, "on_each_pair's_order": {"agree": 1, "disagree": 0}}, "RPBE against r²SCAN": {"on_each_member's_sign": {"agree": 2, "disagree": 0}, "on_each_pair's_order": {"agree": 1, "disagree": 0}, "mean_difference": 0.01, "mean_absolute_difference_as_percent_of_the_mean_size": 0.0, "mean_absolute_difference_in_changes_between_members_as_percent_of_their_mean_size": 0.0}, "PBEsol against r²SCAN": {"on_each_member's_sign": {"agree": 2, "disagree": 0}, "on_each_pair's_order": {"agree": 1, "disagree": 0}, "mean_difference": 0.14, "mean_absolute_difference_as_percent_of_the_mean_size": 0.0, "mean_absolute_difference_in_changes_between_members_as_percent_of_their_mean_size": 0.0}}}, {"quantity": "shift from free SF6's F bonded to S, in eV", "methods_and_checks": ["Plane-wave PAW DFT in VASP 6.6.1, as the difference of total energies with and without a core hole, corrected on a surface for the hole's periodic images. Each functional takes the same structure, which r²SCAN+rVV10 in our DFT code relaxed, mostly from a learned potential's proposal. Each element's binding energies are tied to one measured line, so the functionals' agreement on their size shows little, and it's their changes between members that test them. The runs have a frozen core, and on our test molecules r²SCAN's 2p shifts of Al, Si, P and S were on average 6 to 7% larger than all-electron PySCF's, by up to 0.6 eV, and some metals' were off by as large a share or more. A small shift whose initial- and final-state parts nearly cancel can be off by a larger one. A member with unlike atoms of an element gives the sort that its note names. Unless the quantity names an element, that atom can be of another element from one member to the next, as the one that binds comes first. Outside metals each face has its own zero, its vacuum level, so a change of binding energy between faces includes that of their potentials, and spectra wouldn't show it as it stands. Members can differ in their site and coverage, and their own records have the known errors."], "members": [{"member": "bare Ru(0001)", "note": "1s of F, bonded to 3 Ru of the surface; counted from free SF6's F bonded to S; its sort is unchecked against measurements", "r²SCAN": -6.69, "RPBE": -6.57, "PBEsol": -6.34}, {"member": "Ru(0001), with a quarter layer of O in hcp hollows (2×2)", "note": "1s of F, bonded to 2 Ru of the surface; counted from free SF6's F bonded to S; its sort is unchecked against measurements", "r²SCAN": -6.75, "RPBE": -6.64, "PBEsol": -6.43}], "agreement": {"margin": 0.1, "all methods": {"on_each_member's_sign": {"agree": 2, "disagree": 0}, "on_each_pair's_order": {"agree": 0, "disagree": 0, "too_close_to_tell": 1}}, "RPBE against r²SCAN": {"on_each_member's_sign": {"agree": 2, "disagree": 0}, "on_each_pair's_order": {"agree": 0, "disagree": 0, "too_close_to_tell": 1}, "mean_difference": 0.115, "mean_absolute_difference_as_percent_of_the_mean_size": 1.7, "mean_absolute_difference_in_changes_between_members_as_percent_of_their_mean_size": null}, "PBEsol against r²SCAN": {"on_each_member's_sign": {"agree": 2, "disagree": 0}, "on_each_pair's_order": {"agree": 0, "disagree": 0, "too_close_to_tell": 1}, "mean_difference": 0.335, "mean_absolute_difference_as_percent_of_the_mean_size": 5.0, "mean_absolute_difference_in_changes_between_members_as_percent_of_their_mean_size": null}}}, {"quantity": "shift from the substrate's own line, of a surface atom that the species has changed, in eV", "methods_and_checks": ["Plane-wave PAW DFT in VASP 6.6.1, as the difference of total energies with and without a core hole, corrected on a surface for the hole's periodic images. Each functional takes the same structure, which r²SCAN+rVV10 in our DFT code relaxed, mostly from a learned potential's proposal. Each element's binding energies are tied to one measured line, so the functionals' agreement on their size shows little, and it's their changes between members that test them. The runs have a frozen core, and on our test molecules r²SCAN's 2p shifts of Al, Si, P and S were on average 6 to 7% larger than all-electron PySCF's, by up to 0.6 eV, and some metals' were off by as large a share or more. A small shift whose initial- and final-state parts nearly cancel can be off by a larger one. A member with unlike atoms of an element gives the sort that its note names. Unless the quantity names an element, that atom can be of another element from one member to the next, as the one that binds comes first. Outside metals each face has its own zero, its vacuum level, so a change of binding energy between faces includes that of their potentials, and spectra wouldn't show it as it stands. Members can differ in their site and coverage, and their own records have the known errors."], "members": [{"member": "bare Ru(0001)", "note": "3d5/2 of surface Ru bonded to 9 Ru, and to S of the species; its sort is unchecked against measurements", "r²SCAN": 0.04, "RPBE": 0.01, "PBEsol": -0.01}, {"member": "Ru(0001), with a quarter layer of O in hcp hollows (2×2)", "note": "3d5/2 of surface Ru bonded to 9 Ru, and to F of the species; its sort is unchecked against measurements", "r²SCAN": 0.05, "RPBE": 0.04, "PBEsol": 0.06}], "agreement": {"margin": 0.1, "all methods": {"on_each_member's_sign": {"agree": 0, "disagree": 0, "too_close_to_tell": 2}, "on_each_pair's_order": {"agree": 0, "disagree": 0, "too_close_to_tell": 1}}, "RPBE against r²SCAN": {"on_each_member's_sign": {"agree": 0, "disagree": 0, "too_close_to_tell": 2}, "on_each_pair's_order": {"agree": 0, "disagree": 0, "too_close_to_tell": 1}, "mean_difference": -0.02, "mean_absolute_difference_as_percent_of_the_mean_size": null, "mean_absolute_difference_in_changes_between_members_as_percent_of_their_mean_size": null}, "PBEsol against r²SCAN": {"on_each_member's_sign": {"agree": 0, "disagree": 0, "too_close_to_tell": 2}, "on_each_pair's_order": {"agree": 0, "disagree": 0, "too_close_to_tell": 1}, "mean_difference": -0.02, "mean_absolute_difference_as_percent_of_the_mean_size": null, "mean_absolute_difference_in_changes_between_members_as_percent_of_their_mean_size": null}}}]}